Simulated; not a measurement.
{"material": "amorphous Ta₇₆Co₁₃W₁₁", "nominal_atomic_percent": {"Co": 13.0, "Ta": 76.0, "W": 11.0}, "how_its_cells_were_made": "The learned potential PET-OMat-S 1.0 cooled 6 melts of about 100 atoms (starting temperature 2800 to 3300 K) at 22 to 26 K/ps, with its pressure corrected to DFT's, to 45% of their starting temperature, and then to 300 K in a few ps. VASP, in r²SCAN at one k-point, with collinear spin from a ferromagnetic start, then relaxed each glass's atoms and volume at 0 K. So fast a quench leaves more disorder than a real glass has, and the composition may really crystallise or unmix.", "cell": "Number 3 of 6. One cell's values scatter about the glass's.", "atoms_in_the_cell": {"Co": 13, "Ta": 75, "W": 11}, "structure": {"method": "A learned potential's quench, relaxed in r²SCAN by VASP.", "cubic_cell_side_angstrom": 11.951, "positions_angstrom": {"Co": [[7.36, 11.34, 1.7], [7.49, 0.88, 3.54], [0.02, 0.13, 8.91], [9.86, 7.36, 3.97], [3.36, 11.6, 2.78], [3.62, 1.15, 11.09], [8.18, 9.38, 3.17], [1.88, 5.48, 10.0], [0.16, 3.7, 9.52], [6.23, 0.44, 11.05], [3.02, 5.02, 0.22], [11.36, 10.96, 0.64], [4.45, 6.15, 10.61]], "Ta": [[11.71, 1.05, 11.15], [8.08, 4.55, 0.57], [1.75, 4.27, 7.3], [0.75, 6.34, 0.45], [9.86, 6.66, 11.88], [6.16, 4.9, 9.29], [6.01, 9.3, 1.13], [7.76, 8.1, 5.28], [8.3, 11.27, 5.41], [4.69, 3.73, 6.69], [5.17, 3.12, 11.55], [5.15, 0.44, 1.37], [3.69, 7.66, 0.7], [7.74, 2.43, 10.5], [10.45, 5.53, 2.47], [5.41, 1.83, 8.93], [6.26, 5.81, 6.07], [4.65, 8.77, 9.94], [1.45, 9.34, 0.87], [5.52, 5.52, 1.16], [5.99, 10.45, 3.95], [0.77, 10.63, 3.34], [3.22, 6.31, 5.31], [1.14, 11.3, 6.55], [9.81, 11.09, 9.97], [2.46, 3.7, 4.6], [7.08, 10.17, 10.11], [8.76, 9.55, 7.55], [11.8, 9.25, 8.26], [1.5, 8.7, 5.56], [0.33, 5.79, 4.99], [0.96, 7.61, 3.03], [1.63, 3.14, 11.6], [9.27, 8.18, 9.67], [8.45, 6.17, 7.84], [6.4, 7.81, 8.23], [7.06, 7.21, 11.13], [3.45, 9.14, 3.13], [10.72, 4.44, 7.36], [3.83, 6.39, 8.09], [5.6, 7.38, 3.41], [8.85, 9.54, 0.31], [4.99, 4.52, 3.83], [4.77, 8.44, 5.82], [1.59, 10.71, 10.13], [9.78, 11.2, 2.59], [11.49, 6.36, 9.59], [3.17, 1.54, 6.66], [10.68, 3.67, 0.06], [7.08, 3.1, 4.9], [9.01, 0.9, 0.49], [3.96, 11.44, 8.62], [4.66, 1.61, 4.12], [6.52, 2.74, 2.03], [3.53, 2.94, 1.87], [11.49, 3.29, 4.59], [3.84, 10.51, 11.77], [10.64, 9.62, 5.06], [3.56, 11.01, 5.34], [0.22, 1.95, 6.88], [9.31, 2.02, 6.13], [1.98, 7.9, 10.2], [7.6, 5.29, 3.31], [10.1, 2.07, 9.03], [9.15, 4.73, 9.93], [7.69, 3.36, 7.69], [0.79, 3.94, 2.18], [10.55, 7.33, 6.6], [1.74, 1.19, 4.03], [6.1, 10.37, 7.16], [10.99, 0.53, 4.63], [1.92, 1.56, 9.17], [1.92, 0.38, 0.94], [9.31, 2.77, 2.86], [3.49, 3.79, 9.46]], "W": [[11.54, 1.44, 1.98], [10.36, 11.67, 7.22], [10.76, 8.52, 1.86], [2.97, 5.83, 2.64], [7.85, 0.38, 8.3], [6.14, 0.97, 6.29], [11.44, 8.85, 11.09], [9.24, 5.01, 5.3], [2.89, 9.17, 7.79], [8.04, 7.36, 1.82], [1.13, 6.85, 7.54]]}}, "density": {"method": "The volume that VASP's r²SCAN gave after the learned potential's quench.", "known_error": "Against 31 measured amorphous metals it was 3% high on average, and its root-mean-square error in a change was 9%.", "g_per_cm3": 15.9}}